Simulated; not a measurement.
{"formula": "NbRuP", "space_group": "Pnma", "property": "plasma frequency and Fermi velocity", "method": {"name": "r²SCAN", "program": "The DFT code and BoltzTraP2 26.3.1", "known_error": "In our tests on 28 metals, its plasma frequencies missed the measured ones by 13% in the median and were mostly too high, most of all in the magnets Fe and FeSn, at 1.7 and 2.6 times the measured."}, "notes": ["BoltzTraP2 interpolated the bands from 525 irreducible k-points. The sums over the Fermi surface are at 300 K, without spin–orbit coupling. The plasma frequency is Drude's, unscreened. All electrons are taken to have one mean free path λ, which isn't calculated. Correlations that make electrons heavier are left out."], "values": {"plasma_frequency_eV": 1.94, "rms_fermi_velocity_1e5_m_per_s": 3.07, "resistivity_times_mean_free_path_1e-16_ohm_m2": 41.5, "lowest_plasma_frequency_eV": 1.51, "highest_plasma_frequency_eV": 2.13, "resistivity_times_mean_free_path_along_best_axis_1e-16_ohm_m2": 32.4, "resistivity_times_mean_free_path_along_worst_axis_1e-16_ohm_m2": 66.5}, "structure": {"cell": {"a": 6.344, "b": 3.718, "c": 7.166}, "sites": [["Nb", "4c", 0.0241, 0.25, 0.172], ["Ru", "4c", 0.1448, 0.25, 0.5625], ["P", "4c", 0.27, 0.25, 0.8758]], "relaxed_in": "r²SCAN", "starting_structure": "a calculated one from the Materials Project"}, "ground_state": {"method": "r²SCAN", "program": "dft", "energy_above_hull_meV_per_atom": 0, "magnetic_order": "none"}, "notes_on_the_results": {"notes": ["The plasma frequency is 2.13 eV along b, 2.12 along a and 1.51 along c, with a root mean square of 1.94.", "The resistivity times λ is 32.4 × 10⁻¹⁶ Ω m² along b, 38.0 along a and 66.5 along c, with a harmonic mean of 41.5."]}, "run_times": {"this_property": ["r²SCAN single point with band energies, 5 runs (12 atoms, 270 k-points): from 8 s (bands at 90 k-points) to 21 s (bands at 525 k-points) on 16 vCPUs (AMD EPYC), summing to 77 s.", "BoltzTraP2, band interpolation and Boltzmann transport, 3 runs (12 atoms, 6 bands): from 3 s (90 irreducible k-points) to 5 s (525 irreducible k-points) on 4 vCPUs (AMD EPYC), summing to 12 s.", "Together these used 21 vCPU-minutes."]}}